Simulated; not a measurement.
{"formula": "HfVO4", "space_group": "C2/m", "property": "Bader charges", "method": {"name": "r²SCAN+U (U = 1 eV on V), with Bader's analysis of the density", "program": "our DFT code", "known_error": "In our tests on over 100 crystals, our DFT code's and VASP's mean charges of an element differed by 0.01 e in the median, and by about 0.3 e at most, in perchlorates, where our DFT code's match a calculation with all the electrons."}, "notes": ["Sites are numbered by element in the order of the structure's list, and are given only where an element's atoms differ by 0.05 e or more.", "A Bader charge is not an oxidation state: in a salt it's usually smaller, and in an alloy it also counts how the atoms share the space.", "Our own script averages the atoms' charges, and gives any maximum of the density on a bond between two like atoms of a non-metal or metalloid to those atoms.", "The values leave out spin–orbit coupling.", "The remaining notes are on the crystal's structure and ground state.", "r²SCAN+U can choose the wrong magnetic order, or give one to a crystal that really has none.", "A U can give moments to a compound with one d electron that really has none, as it does the metal SrVO₃, and VO₂, whose ions really pair."], "caution": "The crystal's structure or ground state is in some doubt; see the notes after the results.", "structure": {"cell": {"a": 12.718, "b": 3.86, "c": 6.651, "beta": 107.38}, "sites": [["Hf", "4i", 0.1049, 0, 0.2097], ["V", "4i", 0.1952, 0, 0.7932], ["O", "4i", 0.0605, 0, 0.8788], ["O", "4i", 0.1287, 0, 0.5346], ["O", "4i", 0.265, 0, 0.1407], ["O", "4i", 0.3465, 0, 0.7681]], "relaxed_in": "r²SCAN+U (U = 1 eV on V)", "starting_structure": "a calculated one from the Alexandria database"}, "values": {"mean_charges_e": {"Hf": 2.73, "V": 2.21, "O": -1.23}, "charges_of_unlike_sites_e": {"O1": -1.31, "O2": -1.05, "O3": -1.28, "O4": -1.3}, "mean_basin_volumes_Å3": {"Hf": 10.4, "V": 7.3, "O": 14.7}}, "ground_state": {"method": "r²SCAN+U", "program": "our DFT code", "energy_above_hull_meV_per_atom": 45, "magnetic_order": "ferromagnetic", "kind_of_order_is_decided_in_this_method": false}, "notes_on_the_results": {"notes": ["The remaining notes are on the crystal's structure and ground state.", "The magnetic order is undecided, since the lowest states are too close to rank with confidence.", "The gap depends on the order: in r²SCAN+U and on the same k-points, another state, with opposed spins and no net moment, has a gap that is 0.09 eV wider."]}, "run_times": {"this_property": ["Our DFT code, r²SCAN+U single point with Bader charges (12 atoms, 240 k-points, spin-polarised): 16 s on 16 vCPUs (AMD EPYC)."]}}